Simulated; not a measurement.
{"formula": "Mg5In4", "space_group": "P6_3/mcm", "property": "plasma frequency and Fermi velocity", "method": {"name": "r²SCAN", "program": "The DFT code and BoltzTraP2 26.3.1", "known_error": "In our tests on 28 metals, its plasma frequencies missed the measured ones by 13% in the median and were mostly too high, most of all in the magnets Fe and FeSn, at 1.7 and 2.6 times the measured."}, "notes": ["BoltzTraP2 interpolated the bands from 5456 irreducible k-points. The sums over the Fermi surface are at 300 K, without spin–orbit coupling. The plasma frequency is Drude's, unscreened. All electrons are taken to have one mean free path λ, which isn't calculated. Correlations that make electrons heavier are left out."], "caution": "The crystal's structure or ground state is in some doubt; see the notes after the results.", "structure": {"cell": {"a": 8.838, "c": 6.159}, "sites": [["Mg", "4d", "1/3", "2/3", 0], ["Mg", "6g", 0.3038, 0, 0.25], ["In", "2b", 0, 0, 0], ["In", "6g", 0.6333, 0, 0.25]], "relaxed_in": "r²SCAN", "starting_structure": "a calculated one from the Alexandria database"}, "values": {"plasma_frequency_eV": 6.61, "rms_fermi_velocity_1e5_m_per_s": 9.92, "resistivity_times_mean_free_path_1e-16_ohm_m2": 11.7, "lowest_plasma_frequency_eV": 6.39, "highest_plasma_frequency_eV": 7.02, "resistivity_times_mean_free_path_along_best_axis_1e-16_ohm_m2": 10.8, "resistivity_times_mean_free_path_along_worst_axis_1e-16_ohm_m2": 12.2}, "ground_state": {"method": "r²SCAN", "program": "dft", "energy_above_hull_meV_per_atom": 53, "magnetic_order": "none"}, "notes_on_the_results": {"notes": ["The plasma frequency is 6.39 eV in the ab plane and 7.02 along c, with a root mean square of 6.61. On their own k-mesh, these sums have 0.39 states per eV and atom at the Fermi level.", "The resistivity times λ is 12.2 × 10⁻¹⁶ Ω m² in the ab plane and 10.8 along c, with a harmonic mean of 11.7.", "The remaining notes are on the crystal's structure and ground state.", "Another structure of this formula, one from Alexandria in space group I4/mmm, lies 15 meV per atom below the crystal."]}, "run_times": {"this_property": ["r²SCAN single point with band energies, 17 runs (18 atoms, 175 k-points): from 6 s (bands at 30 k-points) to 3.0 min (bands at 1,001 k-points) on 16 vCPUs, summing to 18 min.", "BoltzTraP2, band interpolation and Boltzmann transport, 6 runs (18 atoms): from 12 s (12 bands, 60 irreducible k-points) to 50 s (13 bands, 2,002 irreducible k-points) on 4 vCPUs (AMD EPYC), summing to 2.2 min.", "BoltzTraP2, band interpolation and Boltzmann transport (18 atoms, 13 bands, 5,456 irreducible k-points): 3.0 min on 32 vCPUs (AMD EPYC).", "Together these used 6.6 vCPU-hours."]}}